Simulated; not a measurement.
{"formula": "MgNiRh14", "space_group": "P4/mmm", "property": "relaxed structure and formation energy", "method": {"name": "r²SCAN", "program": "dft", "known_error": "On magnetic metals in our tests, it missed measured formation enthalpies by 0.08 eV per atom and volumes by 2% on average. Its competing phases and elements may have used any of our builds. Put on one zero, their energies agreed within 0.13 meV per atom in nine of ten, but about one magnetic run in fifty ended in another state."}, "notes": ["A learned potential took the relaxation's first steps, and DFT finished it. No distortion of lower symmetry was looked for, except any that an order of spins or orbitals brings, so the crystal may be unstable against one.", "The hull is built from a list of measured and predicted phases of these elements, in the same method. Most of those were relaxed by a learned potential and then loosely by DFT, which in a few left the potential's cell as it was.", "In our tests the cohesive energies of 22 transition metals missed by 0.4 eV per atom on average, and a compound carries its elements' errors in proportion.", "The states at the Fermi level are averaged over about 0.1 eV.", "A label such as Rh1 counts that element's sites, in the structure's order.", "The formation energy is relative to hcp Mg, ferromagnetic fcc Ni and fcc Rh.", "Our list of phases has no other structure of this formula, so none was compared.", "r²SCAN can give a metal moments that are too large, or that the real one lacks, and can choose the wrong order."], "values": {"formation_energy_eV_per_atom": -0.038, "energy_above_hull_meV_per_atom": 38, "cohesive_energy_eV_per_atom": 5.2, "band_gap_eV": 0.0, "states_at_fermi_level_per_eV_per_atom": 1.1, "unenhanced_sommerfeld_coefficient_mJ_per_K2_per_mol_of_atoms": 2.6, "density_g_per_cm3": 11.56, "volume_Å3_per_atom": 13.68, "magnetic_order": "ferromagnetic", "kind_of_order_is_decided_in_this_method": true, "net_moment_μB_per_formula_unit": 2.81, "dimensions_of_bonding": 3, "is_polar": false, "nearest_neighbours_Å": {"Rh–Rh": 2.65, "Mg–Rh": 2.68, "Ni–Rh": 2.68}, "neighbours": {"Mg": "12 Rh (4 at 2.68 and 8 at 2.71 Å) [cuboctahedron]", "Ni": "12 Rh at 2.68 Å [cuboctahedron]", "Rh1, Rh2 and Rh3": "12 Rh at 2.66 to 2.69 Å [cuboctahedron]", "Rh4": "2 Mg at 2.68 Å, 2 Ni at 2.68 Å and 8 Rh at 2.69 Å [cuboctahedron]", "Rh5": "10 Rh at 2.65 to 2.72 Å, 1 Ni at 2.68 Å and 1 Mg at 2.71 Å [cuboctahedron]"}, "shortest_distances_of_other_pairs_Å": {"Mg–Ni": 3.79}, "lowest_mixture_of_other_formulas": [{"formula": "MgRh7", "space_group": "Fm-3m", "share_of_atoms": 0.5, "formation_energy_eV_per_atom": -0.15, "structure_is_from": "Alexandria"}, {"formula": "Rh", "share_of_atoms": 0.422}, {"formula": "Ni4Rh", "space_group": "I4/m", "share_of_atoms": 0.078, "formation_energy_eV_per_atom": -0.002, "structure_is_from": "Alexandria"}], "energy_above_that_mixture_meV_per_atom": 38}, "structure": {"cell": {"a": 5.366, "c": 7.6}, "sites": [["Mg", "1a", 0, 0, 0], ["Ni", "1c", 0.5, 0.5, 0], ["Rh", "1b", 0, 0, 0.5], ["Rh", "1d", 0.5, 0.5, 0.5], ["Rh", "2e", 0, 0.5, 0.5], ["Rh", "2f", 0, 0.5, 0], ["Rh", "8r", 0.253, 0.253, 0.2515]], "relaxed_in": "r²SCAN", "before_relaxation": {"source": "a calculated one from the Alexandria database", "space_group": "P4/mmm", "cell": {"a": 5.427, "c": 7.704}, "sites": [["Mg", "1a", 0, 0, 0], ["Ni", "1c", 0.5, 0.5, 0], ["Rh", "1b", 0, 0, 0.5], ["Rh", "1d", 0.5, 0.5, 0.5], ["Rh", "2e", 0, 0.5, 0.5], ["Rh", "2f", 0, 0.5, 0], ["Rh", "8r", 0.2526, 0.2526, 0.2519]]}}, "run_times": {"relaxation_and_ground_state": ["The learned potential PET-OMat, first guess at the structure, which DFT may not use (16 atoms): 9 s on 4 vCPUs (Intel Xeon).", "r²SCAN single point, 3 runs (16 atoms): from 29 s (216 k-points, light settings) to 40 s (216 k-points, spin-polarised, light settings) on 4 vCPUs (Intel Xeon), summing to 1.8 min.", "r²SCAN single point, 10 runs (spin-polarised): from 14 s (16 atoms, 256 k-points, light settings) to 5.5 min (64 atoms, 64 k-points, light settings) on 16 vCPUs, summing to 13 min.", "r²SCAN relaxation, 3 runs (spin-polarised): from 33 s (16 atoms, 245 k-points, 5 steps) to 4.8 min (32 atoms, 500 k-points, 4 steps) on 16 vCPUs (Intel Xeon), summing to 7.0 min.", "r²SCAN single point with band energies (16 atoms, 1,000 k-points, bands at 100 k-points, spin-polarised): 64 s on 16 vCPUs (Intel Xeon).", "Together these used 5.9 vCPU-hours."]}}